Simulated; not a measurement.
{"formula": "La2Rh4CuGa3", "space_group": "P-4m2", "property": "relaxed structure and formation energy", "method": {"name": "r²SCAN", "program": "dft", "known_error": "On alloys and other crystals with few anions or none in our tests, it missed measured formation enthalpies by 0.05 eV per atom and volumes by 1.5% on average. Its competing phases and elements may have used any of our builds. Put on one zero, their energies agreed within 0.13 meV per atom in nine of ten, but about one magnetic run in fifty ended in another state."}, "notes": ["A learned potential took the relaxation's first steps, and DFT finished it. No distortion of lower symmetry was looked for, except any that an order of spins or orbitals brings, so the crystal may be unstable against one.", "The hull is built from a list of measured and predicted phases of these elements, in the same method. Most of those were relaxed by a learned potential and then loosely by DFT, which in a few left the potential's cell as it was.", "In our tests the cohesive energies of 22 transition metals missed by 0.4 eV per atom on average, and a compound carries its elements' errors in proportion.", "The states at the Fermi level are averaged over about 0.1 eV.", "A label such as Rh1 counts that element's sites, in the structure's order.", "The formation energy is relative to double hcp La, fcc Rh, fcc Cu and α-Ga.", "Our list of phases has no other structure of this formula, so none was compared."], "values": {"formation_energy_eV_per_atom": -0.76, "energy_above_hull_meV_per_atom": 41, "cohesive_energy_eV_per_atom": 4.96, "band_gap_eV": 0.0, "states_at_fermi_level_per_eV_per_atom": 0.46, "unenhanced_sommerfeld_coefficient_mJ_per_K2_per_mol_of_atoms": 1.09, "density_g_per_cm3": 8.63, "volume_Å3_per_atom": 18.51, "magnetic_order": "none", "dimensions_of_bonding": 3, "is_polar": false, "nearest_neighbours_Å": {"Rh–Ga": 2.47, "Rh–Cu": 2.52, "La–Rh": 3.26}, "neighbours": {"La": "8 Rh (4 at 3.26 and 4 at 3.29 Å), 6 Ga (4 at 3.28 and 2 at 3.33 Å) and 2 Cu at 3.33 Å", "Rh1 and Rh2": "4 Ga at 2.47 Å, 4 Rh at 3.03 Å and 4 La at 3.29 Å [distorted cuboctahedron]", "Rh3": "3 Ga (1 at 2.49 and 2 at 2.52 Å), 2 Cu at 2.52 Å and 4 La at 3.26 Å", "Cu": "4 Rh at 2.52 Å, 4 Ga at 3.03 Å and 4 La at 3.33 Å", "Ga1": "4 Rh at 2.52 Å, 4 Cu at 3.03 Å and 4 La at 3.33 Å [distorted cuboctahedron]", "Ga2": "5 Rh (4 at 2.47 and 1 at 2.49 Å) and 4 La at 3.28 Å"}, "shortest_distances_of_other_pairs_Å": {"Ga–Ga": 3.91}, "lowest_mixture_of_other_formulas": [{"formula": "LaRh2Ga2", "space_group": "I4/mmm", "share_of_atoms": 0.5, "formation_energy_eV_per_atom": -0.9, "structure_is_from": "OQMD"}, {"formula": "LaRh3Ga2", "space_group": "P6/mmm", "share_of_atoms": 0.25, "formation_energy_eV_per_atom": -0.872, "structure_is_from": "the Materials Project"}, {"formula": "LaRhCu4", "space_group": "Cmmm", "share_of_atoms": 0.15, "formation_energy_eV_per_atom": -0.31, "structure_is_by_analogy": true}, {"formula": "La2Rh3Ga", "space_group": "R-3m", "share_of_atoms": 0.1, "formation_energy_eV_per_atom": -0.864, "structure_is_from": "Alexandria"}], "energy_above_that_mixture_meV_per_atom": 41}, "structure": {"cell": {"a": 4.279, "c": 10.112}, "sites": [["La", "2g", 0, 0.5, 0.2473], ["Rh", "1a", 0, 0, 0], ["Rh", "1b", 0.5, 0.5, 0], ["Rh", "2g", 0, 0.5, 0.6316], ["Cu", "1c", 0.5, 0.5, 0.5], ["Ga", "1d", 0, 0, 0.5], ["Ga", "2g", 0, 0.5, 0.8775]], "relaxed_in": "r²SCAN", "before_relaxation": {"source": "a calculated one from the Alexandria database", "space_group": "P-4m2", "cell": {"a": 4.29, "c": 10.3}, "sites": [["La", "2g", 0, 0.5, 0.2485], ["Rh", "1a", 0, 0, 0], ["Rh", "1b", 0.5, 0.5, 0], ["Rh", "2g", 0, 0.5, 0.6345], ["Cu", "1c", 0.5, 0.5, 0.5], ["Ga", "1d", 0, 0, 0.5], ["Ga", "2g", 0, 0.5, 0.8765]]}}, "notes_on_the_results": {"notes": ["No lower state came from starting with parallel or opposed spins."]}, "run_times": {"relaxation_and_ground_state": ["The learned potential PET-MAD, first guess at the structure, which DFT may not use (10 atoms): 16 s on 4 vCPUs (AMD EPYC).", "r²SCAN single point, 8 runs (10 atoms): from 12 s (192 k-points, light settings) to 32 s (192 k-points, spin-polarised, light settings) on 4 vCPUs (AMD EPYC), summing to 2.9 min.", "r²SCAN single point, 4 runs (20 atoms, spin-polarised, light settings): from 18 s (98 k-points) to 31 s (96 k-points) on 16 vCPUs (AMD EPYC), summing to 97 s.", "r²SCAN relaxation (10 atoms, 196 k-points, 5 steps): 32 s on 4 vCPUs (AMD EPYC).", "r²SCAN relaxation (10 atoms, 486 k-points, 4 steps): 13 s on 16 vCPUs (AMD EPYC).", "r²SCAN single point with band energies (10 atoms, 256 k-points, bands at 126 k-points): 13 s on 16 vCPUs (AMD EPYC).", "Together these used 48 vCPU-minutes."]}}